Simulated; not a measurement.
{"step": "Ni(CH3N(CH3)CH2C(CH3)O)(dmap)* → Ni(dmap)* + CH3N(CH3)CH2C(CH3)O*", "abbreviations": {"dmap": "1-dimethylamino-2-propoxide, C5H12NO"}, "face": "Ni(111)", "about": "Part of a network of reactions for the thermal atomic layer deposition of Ni on itself. The slab was cut from the crystal at rev-vdW-DF2's lattice (a = 3.497 Å), and is 6.1 Å thick, with its lowest 50% of atoms held. It's a magnet in rev-vdW-DF2, with up to 0.7 μB on an atom, and the learned potentials that proposed its structures take no spin. In rev-vdW-DF2's tests of this slab with Cl, CO and an adatom, a finer k-mesh than the energies' moved an energy of adsorption by up to 0.01 eV (0.8%), a wider cell (where the site was the same) by 0.007 eV (0.4%), and more held layers by 0.01 eV (0.6%), where the percentages are of those energies' mean size. r²SCAN+rVV10 makes the clean slab a stronger magnet than rev-vdW-DF2 does (0.81 μB an atom against 0.65), and can stand apart on it: counted from CH₄ and H₂, it puts a C atom 0.48 eV higher, against at most 0.13 on the pure metals without spin.", "method": "Plane-wave PAW DFT in our DFT code. rev-vdW-DF2 made the structures and vibrations, from starts that learned potentials proposed, and r²SCAN+rVV10, optB88-vdW and RPBE are single points on those structures. optB88-vdW is close kin to rev-vdW-DF2, so their agreement shows little, and RPBE has no dispersion, so it binds large fragments too weakly. A star marks what is adsorbed. Each fragment is alone in its cell on a clean face, where a film that grows is crowded and rough. Energies are electronic, with no zero-point energy unless they say so. The slab is Ni100, with its lowest 50 atoms held, in a cell of 1.32 nm² by 25 Å, with a dipole correction. Its k-mesh is 2×2 shifted for structures and 2×2 shifted for energies, which are extrapolated from a Gaussian smearing of 0.2 eV. Each energy had a search for lower electronic states. rev-vdW-DF2's also tested for a magnet, and the other methods have spin only where it found one. Wavenumbers are with the slab held still, so by the reduced mass the stretch of a bond to one of its atoms is too low, by up to about half where that atom is much the lighter. Reactants and products are each at their lowest found, and apart, from runs that aren't among those timed here. Atoms count as bonded within 1.22 times the sum of their covalent radii plus 0.1 Å, and hollows of different stacking aren't told apart.", "search": "The learned potential PET-MAD began 32 scans, and refined the lowest, which it also tried at 24 other places. Another learned potential climbed from 32 copies of the lowest tops. DFT tried 3 of the lowest paths, and a lower one may exist. Moves between sites and conformers are taken to be faster than the step. One calculator jumped between all these structures, which is the likely cause of any warning on its trajectory's energy.", "known_errors": ["Against 15 barriers of small molecules on Ru, Rh, Ir and NiAl, derived from measurements (three are those of functionals that match molecular beams, one of them RPBE), the mean absolute error was 0.41 eV (46% of the mean size) in rev-vdW-DF2, 0.50 (55%) in r²SCAN+rVV10, 0.35 (39%) in optB88-vdW and 0.16 (18%) in RPBE. On average rev-vdW-DF2 put the 7 from the gas 0.56 eV (77%) too low, the 5 splittings on the surface 0.29 eV (31%) too low and the 3 recombinations 0.28 eV (22%) too high. In rev-vdW-DF2, 29 differences between them of over 0.2 eV (0.87 on average) were 58% off, and 86% had the right sign. So rev-vdW-DF2 missed our pass mark (0.2 eV and 25%, with differences under 50% off and 85% right in sign). RPBE met it. Trends between faces are barely tested. No measured case had a halogen, a precursor or a large ligand, or was on Mo or a silicide.", "In all 26 whole reactions that were checked against tabulated enthalpies (of metal halides, carbonyls and RuO₄), all four methods put the way from the gaseous precursor to the film too far uphill, by a mean 1.6 to 1.9 eV a molecule (47% to 57% of the mean size). Their spread doesn't show this error, and how it's shared among the steps is unknown.", "A random 162 steps were searched again on PET-MAD alone, about three times as hard and from another seed. In rev-vdW-DF2 its top was over 0.1 eV lower (about 14% of a typical barrier) in 24, and that much higher in 11. Only 10 of the lower ones were converged saddles that lead to the products, and those were at most 0.5 eV lower.", "As a test of the program alone, VASP made r²SCAN+rVV10 single points on the same structures for 1099 steps of smaller fragments without spin. Its barriers differed from our DFT code's by a mean 0.004 eV (0.6% of their mean size), and by at most 0.03."], "outcome": "In DFT a rough band between a minimum of the reactants and one of the products showed no saddle above both, so the top is the highest minimum on it.", "top_above_the_reactants_eV": {"rev-vdW-DF2": 0.61, "r²SCAN+rVV10": 0.53, "optB88-vdW": 0.57, "RPBE": 0.49, "range": "0.12 eV, 22% of their mean size (0.08 eV without RPBE)"}, "reaction_energy_eV": {"rev-vdW-DF2": 0.13, "r²SCAN+rVV10": 0.05, "optB88-vdW": 0.16, "RPBE": -0.26, "range": "0.42 eV, 280% of their mean size (0.11 eV without RPBE)", "signs": "differ, but only by RPBE's"}, "rates": {"about": "By transition-state theory, at kT/h over the highest in free energy of the top and the two sides, with no tunnelling, diffusion or count of equivalent paths. Where two fragments meet, a constant is per site, and is to be multiplied by both coverages. The adsorbate's atoms vibrate harmonically on a rigid slab, with imaginary modes and those under 50 cm⁻¹ raised to that, which understates the entropy of what is loosely bound.", "°C": [200, 300, 400], "forward": {"rev-vdW-DF2_zero_point_change_to_the_top_eV": -0.03, "rev-vdW-DF2_prefactor_over_the_top_at_300_°C_per_s": "6.9e+13", "log10_rate_constant_per_s": {"rev-vdW-DF2": [7.5, 8.7, 9.6], "r²SCAN+rVV10": [8.3, 9.4, 10.2], "optB88-vdW": [7.9, 9.0, 9.9], "RPBE": [8.8, 9.8, 10.5], "range": [1.3, 1.1, 0.9], "range_without_RPBE": [0.8, 0.7, 0.6]}}, "backward": {"rev-vdW-DF2_zero_point_change_to_the_top_eV": -0.02, "rev-vdW-DF2_prefactor_over_the_top_at_300_°C_per_s": "1.0e+13", "log10_rate_constant_per_s": {"rev-vdW-DF2": [8.1, 9.0, 9.7], "r²SCAN+rVV10": [8.1, 9.0, 9.7], "optB88-vdW": [8.7, 9.5, 10.1], "RPBE": [5.2, 6.6, 7.6], "range": [3.5, 2.9, 2.5], "range_without_RPBE": [0.6, 0.5, 0.4]}}}, "in_rev-vdW-DF2": {"apart": {"Ni(CH3N(CH3)CH2C(CH3)O)(dmap)*": "Ni to 2 Ni; O to 1 Ni (×2); C to 1 Ni; N to 1 Ni", "Ni(dmap)*": "Ni to 3 Ni; O to 1 Ni", "CH3N(CH3)CH2C(CH3)O*": "C to 1 Ni; O to 2 Ni; N to 1 Ni"}, "along_the_path": {"before": {"eV_against_the_top_on_the_structures_mesh": -0.2, "parting_Ni1–O26_Å": 1.93, "bonded": "Ni to 3 Ni; O to 1 Ni (×2); C to 1 Ni; N to 1 Ni"}, "top": {"eV_against_the_top_on_the_structures_mesh": 0.0, "parting_Ni1–O26_Å": 2.71, "bonded": "Ni to 4 Ni; O to 1 Ni (×2); C to 1 Ni; N to 1 Ni"}, "after": {"eV_against_the_top_on_the_structures_mesh": 0.0, "parting_Ni1–O26_Å": 2.71, "bonded": "Ni to 4 Ni; O to 1 Ni (×2); C to 1 Ni; N to 1 Ni"}}, "at_the_top": {"bonds_to_the_slab_Å": {"Ni1–Ni(s)": [2.27, 2.36, 2.65, 2.71], "O8–Ni(s)": [1.97], "C25–Ni(s)": [2.02], "O26–Ni(s)": [1.9], "N30–Ni(s)": [2.15]}, "own_bonds_Å": {"C2–C6": 1.52, "Ni1–O8": 1.92, "C6–O8": 1.43, "C6–C9": 1.53, "Ni1–N12": 2.06, "C9–N12": 1.49, "N12–C13": 1.48, "N12–C17": 1.48, "C21–C25": 1.53, "C25–O26": 1.37, "C25–C27": 1.53, "C27–N30": 1.48, "N30–C31": 1.48, "N30–C35": 1.48}, "bader_charge_e": -0.43, "bader_charges_e": {"Ni1": 0.53, "C2": 0.0, "C6": 0.51, "O8": -1.0, "C9": 0.28, "N12": -0.94, "C13": 0.3, "C17": 0.29, "C21": -0.0, "C25": 0.48, "O26": -1.03, "C27": 0.29, "N30": -0.92, "C31": 0.29, "C35": 0.27}, "work_function_eV": {"clean": 5.34, "with_it": 3.55}, "d_band_centre_of_the_bonded_atoms_when_clean_eV": -1.46, "moment_of_the_cell_μB": {"clean": 64.57, "with_it": 64.28}, "largest_move_of_a_slab_atom_Å": 0.26, "wavenumbers_cm-1": "34 57 67 75 80 94 109 114 137 155 169 172 196 200 215 223 237 243 246 247 268 273 287 302 306 313 326 343 366 383 399 457 463 476 482 513 524 549 552 799 819 821 840 893 904 911 914 975 983 990 1007 1008 1049 1063 1064 1071 1083 1108 1126 1135 1152 1167 1169 1211 1229 1250 1261 1283 1301 1327 1338 1339 1347 1355 1383 1385 1394 1401 1404 1406 1407 1416 1419 1421 1423 1425 1428 1429 1435 1450 1455 2792 2844 2861 2863 2865 2868 2871 2878 2891 2929 2930 2941 2948 2960 2964 2968 2987 2995 3000 3005 3008 3018 3042", "structure_Å": "Ni1 0.00 0.00 1.84; C2 3.69 -1.21 3.20; H3 3.77 -2.29 3.00; H4 4.17 -0.67 2.36; H5 4.23 -0.97 4.13; C6 2.22 -0.81 3.31; H7 1.79 -1.35 4.18; O8 1.45 -1.22 2.18; C9 2.06 0.69 3.52; H10 2.52 1.01 4.48; H11 2.56 1.22 2.69; N12 0.62 1.08 3.48; C13 -0.09 0.65 4.70; H14 0.36 1.13 5.60; H15 -1.14 0.94 4.62; H16 -0.03 -0.44 4.82; C17 0.48 2.54 3.35; H18 0.87 3.05 4.25; H19 -0.58 2.79 3.21; H20 1.04 2.89 2.47; C21 -4.43 2.23 2.80; H22 -4.16 3.19 2.33; H23 -5.53 2.14 2.79; H24 -4.08 2.27 3.86; C25 -3.74 1.06 2.10; O26 -2.39 1.26 2.01; C27 -4.16 -0.24 2.80; H28 -5.25 -0.36 2.65; H29 -3.98 -0.12 3.89; N30 -3.49 -1.48 2.35; C31 -2.20 -1.66 3.06; H32 -1.70 -2.57 2.68; H33 -2.38 -1.75 4.15; H34 -1.57 -0.78 2.87; C35 -4.35 -2.62 2.76; H36 -4.49 -2.62 3.86; H37 -3.86 -3.57 2.46; H38 -5.33 -2.56 2.26; Ni(s) -0.68 -1.24 -0.04; Ni(s) -1.87 0.93 0.21; Ni(s) 1.83 -1.20 0.25; Ni(s) 0.63 1.01 -0.09; Ni(s) -4.34 0.95 0.17; Ni(s) -3.18 -1.30 0.23"}}, "notes": ["Whatever has over nine atoms other than H is in a wider cell than the rest. Each energy is taken against its own cell's clean slab."], "run_times": ["a search for a fragment's poses with the learned potential PET-MAD (138 atoms): 1,378 s on 16 vCPUs (AMD EPYC).", "a search for a step's saddles with the learned potential PET-MAD (138 atoms): 2,978 s on 16 vCPUs (Intel Xeon).", "rev-vdW-DF2 search for a saddle and its ends in our DFT code, with the learned potential PET-MAD choosing the steps, 2 runs (138 atoms): 799 to 7,697 s each on 16 vCPUs (AMD EPYC).", "rev-vdW-DF2 relaxation of a slab in our DFT code (100 atoms): 535 s on 16 vCPUs (Intel Xeon).", "rev-vdW-DF2 single point on a slab in our DFT code, with a search for lower electronic states, 3 runs (100 to 138 atoms): 339 to 807 s each on 16 vCPUs (AMD EPYC, Intel Xeon).", "r²SCAN+rVV10 single point on a slab in our DFT code, with a search for lower electronic states, 2 runs (100 to 138 atoms): 732 to 1,013 s each on 16 vCPUs (Intel Xeon).", "optB88-vdW single point on a slab in our DFT code, with a search for lower electronic states, 2 runs (100 to 138 atoms): 526 to 1,031 s each on 16 vCPUs (Intel Xeon).", "RPBE single point on a slab in our DFT code, with a search for lower electronic states, 2 runs (100 to 138 atoms): 276 to 389 s each on 16 vCPUs (AMD EPYC, Intel Xeon).", "searches for saddles and their ends with a learned potential, and not DFT (138 atoms): 29 s on one shared H100.", "rev-vdW-DF2 force constants of an adsorbate by finite differences in our DFT code, 7 runs (138 atoms): 1,477 to 3,921 s each on 16 vCPUs (AMD EPYC, Intel Xeon)."]}